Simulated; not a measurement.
{"formula": "YHfNi10", "space_group": "Pmmm", "property": "orbital make-up of the electronic states", "method": {"name": "r²SCAN, with Löwdin's projections of the states", "program": "our DFT code", "known_error": "In our tests on 61 crystals, our DFT code and VASP agreed within 0.05 eV on a centre and 1 point on a share nine times in ten, but another choice of orbitals often changes a share by 10 to 60% of itself, and typically moves a centre by 0.1 eV, or by 0.3 for an early metal's d and 0.7 for a metal's p."}, "notes": ["Our DFT code projects the states on free atoms' orbitals, made orthogonal by Löwdin's method, and our own script averages over energy, so counts and shares are approximate.", "A shell's centre is the mean energy of the middle 80% of its filled states, over all its element's atoms, and its marks are the means around their 10% and 90% points. Its count includes its share of the bonds, so a formally empty shell has one too.", "Energies are from the Fermi level, and states are counted down to −12 eV, or −17 for Y 4d and Hf 5d. A shell may have gaps between its marks, so its centre is a mean and needn't be a level. Weight in a distant band can pull a mark far out, and the centre too.", "Densities of states are of both spins, and are converged to about 5%, except beside narrow peaks and in dips. Those at the Fermi level are averaged over about 0.1 eV, so beside a steep edge they take in its tail.", "The rest of the states lies in shells that aren't named, such as most elements' outer s, or in no orbital, as between the atoms. Most metals' empty p shells aren't projected on, so their neighbours' counts and shares take in part of that weight.", "The d shell of Y is wide enough to take in part of the neighbours' states, so its weight in the filled states and at the Fermi level can be too high.", "These states are calculated without spin–orbit coupling, which would split Hf 5d."], "caution": "The crystal's structure or ground state is in some doubt; see the notes after the results.", "structure": {"cell": {"a": 3.914, "b": 4.755, "c": 8.252}, "sites": [["Y", "1a", 0, 0, 0], ["Hf", "1g", 0, 0.5, 0.5], ["Ni", "1d", 0.5, 0, 0.5], ["Ni", "1f", 0.5, 0.5, 0], ["Ni", "2q", 0, 0, 0.3406], ["Ni", "2r", 0, 0.5, 0.1764], ["Ni", "4v", 0.5, 0.2543, 0.2572]], "relaxed_in": "r²SCAN", "starting_structure": "a calculated one from the Alexandria database"}, "values": {"filled_shells": {"Y 4d": {"electrons_per_atom": 2.3, "centre_eV": -2.8, "lower_mark_eV": -5.2, "upper_mark_eV": -0.8}, "Hf 5d": {"electrons_per_atom": 3.0, "centre_eV": -3.01, "lower_mark_eV": -5.2, "upper_mark_eV": -0.8}, "Ni 3d": {"electrons_per_atom": 8.8, "centre_eV": -2.1, "lower_mark_eV": -3.9, "upper_mark_eV": -0.6}}, "states_at_the_fermi_level_per_eV_per_atom": 0.71, "mean_states_per_eV_per_atom_in_ranges_from_the_fermi_level": {"−1.5 to 0 eV": 1.96, "−0.3 to 0 eV": 0.8, "0 to 0.3 eV": 0.72, "0 to 1.5 eV": 0.64}, "shares_at_the_fermi_level_percent": {"Ni 3d": 78, "Hf 5d": 5, "Y 4d": 3, "the rest": 13}, "states_at_the_fermi_level_per_eV_per_atom_of_its_element": {"Y 4d": 0.29, "Hf 5d": 0.44, "Ni 3d": 0.67}}, "ground_state": {"method": "r²SCAN", "program": "our DFT code", "energy_above_hull_meV_per_atom": 34, "magnetic_order": "ferromagnetic"}, "notes_on_the_results": {"notes": ["Within 1.5 eV of the Fermi level the density of states, per eV and atom and averaged over about 0.1 eV, is highest (2.87) at −1.00 eV. Within 1.5 eV of the Fermi level it is lowest (0.44) at +0.75 eV.", "The remaining notes are on the crystal's structure and ground state.", "DFT often gives a metal weak moments that the real one lacks, so this one's may not be real."]}, "run_times": {"this_property": ["Our DFT code, r²SCAN single point with density of states (12 atoms, 360 k-points, 1,904-point k-mesh for the density of states, spin-polarised): 77 s on 16 vCPUs (AMD EPYC)."]}}